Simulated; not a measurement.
{"material": "HfO2 with Al on 6.25% of the cation sites and Ta on 6.25% of the cation sites, as a (001) film at -2% biaxial strain", "series": ["Fluorite oxides with 2 Al on cation sites and 2 Ta on cation sites, in a cell of 32 formula units, as a (001) film at -2% strain: the host changes", "HfO2 with 2 X on cation sites and 2 Ta on cation sites, in a cell of 32 formula units, as a (001) film at -2% strain: the element X changes", "HfO2 with 2 Al on cation sites and 2 Ta on cation sites, in a cell of 32 formula units, as a (001) film: the strain changes"], "method": "Plane-wave PAW DFT in our DFT code, with static nuclei, in a neutral periodic cell of 32 formula units, Hf28Al2Ta2O64. Structures were searched with the learned potential PET-MAD, which also proposed the steps, and relaxed on r²SCAN+rVV10's forces at the k-point (¼, ¼, ¼). Values in r²SCAN, PBEsol and LDA are each relaxed again in that functional, on its own lattice, and HSE06's are single points on the r²SCAN+rVV10 structures. Energies, gaps and charges are taken on four k-points that include Γ, after a search for lower electronic states, which also tries spin in the main method, and in the others if the gap is narrow. A gap is between the last filled and the first empty level there, a defect's included. The smooth cutoff is centred at 570 eV, or 510 eV in HSE06. The film is a bulk cell with no surfaces, whose plane is held at this strain from the same composition's stress-free polar phase (positive is tensile). It can stretch and shear out of that plane. The polar phase's long axis is a, its polar and spacer layers alternate along b, and its polar axis is c. Space groups are those of the pure oxides. Each phase was tested for a plateau by relaxing its atoms further, towards 0.001 eV/Å, and then its cell if they moved, and any fall of over 0.5 meV per formula unit was kept. The cations are in one fixed quasi-random arrangement. Coordinations are Hoppe's effective ones, with their weighted bond lengths. The search for the tetragonal phase leans against forms in which Hf and Zr lose their eighth bond, and of two searches for a sevenfold phase, one that keeps it whole is preferred to one that half collapses. Each rival phase is clamped to the same plane, in the lowest of the orientations that fit it best. The polar phase has the film's named orientation, and is listed again in its own lowest one, which is the fair match for its rivals. Lattices are in the first one's axes. The orientations that are tried follow the pure phase's shape and symmetry, so with dopants or vacancies an untried one can lie lower. The other methods keep the main one's orientations, which needn't be their lowest, as the functionals differ in how far they favour a denser one. A phase that wasn't found may last in an orientation that fits less well. Two cells' levels are lined up by the mean electrostatic potential at their O atoms. There is no vibrational, surface or interface energy.", "known_errors": ["The checks against measurements give mean differences, for r²SCAN+rVV10 unless another method is named. Our marks were set beforehand. A value's is in brackets, and changes between compositions or stresses have to be within 50% of their size, with 80% going the right way.", "The polar phase's lattice constants, against measured ones of HfO2 with Ce, Y or Zr and of ZrO2: 0.6% off on 16 values (mark 1%). This met our marks.", "The HSE06 gap, against a film of Hf0.5Zr0.5O2: 6% too high on 1 value (mark 10%). This met our marks.", "The tetragonal phase's energy over the monoclinic's at 0 K, against the heats of that change in hot HfO2 and ZrO2: 28% too high on 2 values (mark 30%); the change is 98% off. This missed our marks.", "Whether the dopants with which one lab found a high remanent polarisation (Y, La, Sr, Ba, Nd, Sm and Er) favour polar over monoclinic HfO2, at 6.25%, more than those with a low one (Al, Ga, In, Mg, Co and Ni): 42 of 42 pairs go the right way. This met our marks. The order within either group wasn't tested.", "Which way HfO2's phases move with more Y, Sr, Ba, Mg or Ce, against experiment: 5 of 6 go the right way. This met our marks. The wrong one is Mg's.", "Other dopants weren't checked, nor the effects of vacancies or strain.", "VASP's r²SCAN+rVV10 differs by 6% on 23 energies (of 36 meV per formula unit on average).", "In undoped crystals, on 33 energies (of 47 meV per formula unit on average), the differences from the RPA are 6% for r²SCAN+rVV10, 33% for r²SCAN, 13% for PBEsol, 35% for LDA and 50% for HSE06.", "A doped cell's stress-free phases are searched twice, the second time harder. So a lower form may remain.", "Another quasi-random arrangement of the dopants changed 84 energies between phases by 24% on average, and 28 meV per formula unit at most."], "doubts": ["Some of these results are doubtful; see the notes after them."], "energy_over_the_polar_phase_meV_per_formula_unit": {"monoclinic (P2₁/c)": {"r²SCAN+rVV10": -39.9, "r²SCAN": -53.0, "PBEsol": -54.8, "LDA": -46.3, "HSE06": -60.1, "methods_agree_on_the_sign": "yes"}, "antipolar orthorhombic (Pbca)": {"r²SCAN+rVV10": -17.8, "r²SCAN": -7.4, "PBEsol": -17.3, "LDA": -24.2, "HSE06": -20.3, "methods_agree_on_the_sign": "yes"}, "tetragonal (P4₂/nmc)": {"r²SCAN+rVV10": 22.5, "r²SCAN": 18.2, "PBEsol": 17.0, "LDA": 17.9, "HSE06": 5.4, "methods_agree_on_the_sign": "yes"}, "non-polar orthorhombic (Pbcn)": {"r²SCAN+rVV10": -10.5, "r²SCAN": -48.2, "PBEsol": -7.8, "LDA": 43.8, "HSE06": -80.1, "methods_agree_on_the_sign": "no"}, "best-oriented polar": {"r²SCAN+rVV10": -14.0, "r²SCAN": -10.2, "PBEsol": -14.6, "LDA": -17.5, "HSE06": -26.3, "methods_agree_on_the_sign": "yes"}}, "lowest_of_these": {"r²SCAN+rVV10": "monoclinic", "r²SCAN": "monoclinic", "PBEsol": "monoclinic", "LDA": "monoclinic", "HSE06": "Pbcn"}, "changes": {"from": "HfO2 with Al on 6.25% of the cation sites and Ta on 6.25% of the cation sites, as a (001) film at 0% biaxial strain", "the monoclinic (P2₁/c) phase's energy over that of the polar phase in the film's named orientation, in meV per formula unit": {"r²SCAN+rVV10": -10.4, "r²SCAN": -13.4, "PBEsol": -9.2, "LDA": -7.4, "HSE06": -12.3, "methods_agree_on_the_sign": "yes"}, "the antipolar orthorhombic (Pbca) phase's energy over that of the polar phase in the film's named orientation, in meV per formula unit": {"r²SCAN+rVV10": -24.7, "r²SCAN": -22.7, "PBEsol": -24.2, "LDA": -26.4, "HSE06": -34.1, "methods_agree_on_the_sign": "yes"}, "the tetragonal (P4₂/nmc) phase's energy over that of the polar phase in the film's named orientation, in meV per formula unit": {"r²SCAN+rVV10": -10.5, "r²SCAN": -6.8, "PBEsol": -12.6, "LDA": -18.0, "HSE06": -17.0, "methods_agree_on_the_sign": "yes", "note": "In the other case the tetragonal cell has lost many of its eighth bonds."}, "the non-polar orthorhombic (Pbcn) phase's energy over that of the polar phase in the film's named orientation, in meV per formula unit": {"r²SCAN+rVV10": -64.5, "r²SCAN": -66.6, "PBEsol": -60.3, "LDA": -59.3, "HSE06": -65.8, "methods_agree_on_the_sign": "yes"}, "the best-oriented polar phase's energy over that of the polar phase in the film's named orientation, in meV per formula unit": {"r²SCAN+rVV10": -14.0, "r²SCAN": -10.2, "PBEsol": -14.6, "LDA": -17.5, "HSE06": -26.2, "methods_agree_on_the_sign": "yes"}, "the polar phase's gap, in eV": {"r²SCAN+rVV10": -0.03, "r²SCAN": -0.02, "PBEsol": -0.04, "LDA": -0.05, "HSE06": -0.03, "methods_agree_on_the_sign": "too close to tell"}, "the polar phase's last filled and first empty levels, in eV": {"HSE06": [0.06, 0.03]}}, "phases": {"polar orthorhombic (Pca2₁)": {"search": "PET-MAD relaxed 17 starts, of which 17 kept this phase, and r²SCAN+rVV10 refined 1.", "r²SCAN+rVV10": {"a_b_c_A": [5.129, 4.88, 5.087], "angles_deg": [90.8, 89.4, 90.0], "volume_per_cation_site_A3": 31.82, "by_element": {"Al": {"coordination": 5.2, "bond_A": 1.917, "bader_charge_e": 2.6}, "Hf": {"coordination": 6.8, "bond_A": 2.112, "bader_charge_e": 2.72}, "Ta": {"coordination": 6.6, "bond_A": 2.029, "bader_charge_e": 3.04}, "O": {"coordination": 3.3, "bond_A": 2.09, "bader_charge_e": -1.37}}, "mean_anion_shifts_from_fluorite_A": {"tetragonal_along_a": 0.348, "polar_along_c": 0.278, "antipolar_along_c": 0.313}, "mean_stress_in_the_plane_GPa": -9.8, "rms_shift_from_the_pure_phase_A": 0.11}, "r²SCAN": {"a_b_c_A": [5.151, 4.891, 5.099], "angles_deg": [90.8, 89.3, 90.0]}, "PBEsol": {"a_b_c_A": [5.125, 4.881, 5.086], "angles_deg": [90.8, 89.4, 90.0]}, "LDA": {"a_b_c_A": [5.075, 4.842, 5.045], "angles_deg": [90.8, 89.4, 90.0]}, "gap_eV": {"r²SCAN+rVV10": 4.24, "r²SCAN": 4.25, "PBEsol": 3.73, "LDA": 3.71, "HSE06": 5.4}}, "monoclinic (P2₁/c)": {"search": "PET-MAD relaxed 20 starts, of which 20 kept this phase, and r²SCAN+rVV10 refined 4.", "r²SCAN+rVV10": {"a_b_c_A": [5.129, 4.88, 5.308], "angles_deg": [97.7, 89.8, 90.0], "volume_per_cation_site_A3": 32.91, "by_element": {"Al": {"coordination": 5.5, "bond_A": 1.936, "bader_charge_e": 2.6}, "Hf": {"coordination": 6.6, "bond_A": 2.105, "bader_charge_e": 2.71}, "Ta": {"coordination": 6.6, "bond_A": 2.026, "bader_charge_e": 3.04}, "O": {"coordination": 3.3, "bond_A": 2.089, "bader_charge_e": -1.36}}, "mean_stress_in_the_plane_GPa": -7.9}, "r²SCAN": {"a_b_c_A": [5.151, 4.891, 5.332], "angles_deg": [97.8, 89.7, 90.0]}, "PBEsol": {"a_b_c_A": [5.125, 4.881, 5.318], "angles_deg": [97.9, 89.8, 90.0]}, "LDA": {"a_b_c_A": [5.075, 4.842, 5.269], "angles_deg": [98.0, 89.8, 90.0]}, "gap_eV": {"r²SCAN+rVV10": 4.14, "r²SCAN": 4.15, "PBEsol": 3.61, "LDA": 3.57, "HSE06": 5.27}, "last_filled_and_first_empty_levels'_shifts_from_the_polar_phase_eV": {"HSE06": [-0.04, -0.17]}}, "antipolar orthorhombic (Pbca)": {"search": "PET-MAD relaxed 18 starts, of which 18 kept this phase, and r²SCAN+rVV10 refined 2.", "r²SCAN+rVV10": {"a_b_c_A": [5.129, 4.88, 5.19], "angles_deg": [90.0, 89.8, 90.0], "volume_per_cation_site_A3": 32.47, "by_element": {"Al": {"coordination": 5.1, "bond_A": 1.954, "bader_charge_e": 2.6}, "Hf": {"coordination": 6.8, "bond_A": 2.132, "bader_charge_e": 2.73}, "Ta": {"coordination": 6.7, "bond_A": 2.045, "bader_charge_e": 3.04}, "O": {"coordination": 3.4, "bond_A": 2.112, "bader_charge_e": -1.37}}, "mean_stress_in_the_plane_GPa": 1.4}, "r²SCAN": {"a_b_c_A": [5.151, 4.891, 5.2], "angles_deg": [89.9, 89.8, 90.0]}, "PBEsol": {"a_b_c_A": [5.125, 4.881, 5.189], "angles_deg": [90.0, 89.7, 90.0]}, "LDA": {"a_b_c_A": [5.075, 4.842, 5.148], "angles_deg": [90.0, 89.7, 90.0]}, "gap_eV": {"r²SCAN+rVV10": 4.12, "r²SCAN": 4.1, "PBEsol": 3.64, "LDA": 3.63, "HSE06": 5.27}, "last_filled_and_first_empty_levels'_shifts_from_the_polar_phase_eV": {"HSE06": [-0.07, -0.2]}}, "tetragonal (P4₂/nmc)": {"search": "PET-MAD relaxed 26 starts, of which 25 kept this phase, and r²SCAN+rVV10 refined 3.", "r²SCAN+rVV10": {"a_b_c_A": [5.129, 4.88, 5.252], "angles_deg": [94.2, 87.9, 90.0], "volume_per_cation_site_A3": 32.74, "by_element": {"Al": {"coordination": 4.0, "bond_A": 1.796, "bader_charge_e": 2.59}, "Hf": {"coordination": 6.3, "bond_A": 2.108, "bader_charge_e": 2.73}, "Ta": {"coordination": 6.2, "bond_A": 2.024, "bader_charge_e": 3.04}, "O": {"coordination": 3.1, "bond_A": 2.081, "bader_charge_e": -1.37}}, "mean_stress_in_the_plane_GPa": -4.5, "rms_shift_from_the_pure_phase_A": 0.29, "share_of_Hf_and_Zr_with_eight_bonds_of_those_that_vacancies_allow": 0.29}, "r²SCAN": {"a_b_c_A": [5.151, 4.891, 5.284], "angles_deg": [94.6, 87.4, 90.0]}, "PBEsol": {"a_b_c_A": [5.125, 4.881, 5.253], "angles_deg": [94.5, 87.7, 90.0]}, "LDA": {"a_b_c_A": [5.075, 4.842, 5.183], "angles_deg": [94.2, 88.2, 90.0]}, "gap_eV": {"r²SCAN+rVV10": 4.31, "r²SCAN": 4.31, "PBEsol": 3.8, "LDA": 3.8, "HSE06": 5.47}, "last_filled_and_first_empty_levels'_shifts_from_the_polar_phase_eV": {"HSE06": [-0.16, -0.09]}}, "non-polar orthorhombic (Pbcn)": {"search": "PET-MAD relaxed 17 starts, of which 17 kept this phase, and r²SCAN+rVV10 refined 1.", "r²SCAN+rVV10": {"a_b_c_A": [5.129, 4.88, 5.671], "angles_deg": [90.1, 90.1, 90.0], "volume_per_cation_site_A3": 35.48, "by_element": {"Al": {"coordination": 5.8, "bond_A": 1.951, "bader_charge_e": 2.61}, "Hf": {"coordination": 5.8, "bond_A": 2.076, "bader_charge_e": 2.74}, "Ta": {"coordination": 5.7, "bond_A": 1.982, "bader_charge_e": 3.05}, "O": {"coordination": 2.9, "bond_A": 2.059, "bader_charge_e": -1.37}}, "mean_stress_in_the_plane_GPa": -0.8}, "r²SCAN": {"a_b_c_A": [5.151, 4.891, 5.693], "angles_deg": [90.1, 90.1, 90.0]}, "PBEsol": {"a_b_c_A": [5.125, 4.881, 5.677], "angles_deg": [90.1, 90.1, 90.0]}, "LDA": {"a_b_c_A": [5.075, 4.842, 5.611], "angles_deg": [90.1, 90.1, 90.0]}, "gap_eV": {"r²SCAN+rVV10": 4.62, "r²SCAN": 4.59, "PBEsol": 4.11, "LDA": 4.14, "HSE06": 5.77}, "last_filled_and_first_empty_levels'_shifts_from_the_polar_phase_eV": {"HSE06": [-0.33, 0.03]}}, "best-oriented polar": {"search": "PET-MAD relaxed 17 starts, of which 17 kept this phase, and r²SCAN+rVV10 refined 1.", "r²SCAN+rVV10": {"a_b_c_A": [5.129, 4.88, 5.245], "angles_deg": [90.4, 89.1, 90.0], "volume_per_cation_site_A3": 32.81, "by_element": {"Al": {"coordination": 5.7, "bond_A": 1.961, "bader_charge_e": 2.6}, "Hf": {"coordination": 6.6, "bond_A": 2.125, "bader_charge_e": 2.73}, "Ta": {"coordination": 6.5, "bond_A": 2.035, "bader_charge_e": 3.04}, "O": {"coordination": 3.3, "bond_A": 2.106, "bader_charge_e": -1.37}}, "mean_stress_in_the_plane_GPa": 0.7}, "r²SCAN": {"a_b_c_A": [5.151, 4.891, 5.269], "angles_deg": [90.4, 89.0, 90.0]}, "PBEsol": {"a_b_c_A": [5.125, 4.881, 5.242], "angles_deg": [90.4, 89.1, 90.0]}, "LDA": {"a_b_c_A": [5.075, 4.842, 5.19], "angles_deg": [90.4, 89.2, 90.0]}, "gap_eV": {"r²SCAN+rVV10": 4.26, "r²SCAN": 4.29, "PBEsol": 3.77, "LDA": 3.74, "HSE06": 5.43}, "last_filled_and_first_empty_levels'_shifts_from_the_polar_phase_eV": {"HSE06": [-0.05, -0.02]}}}, "r²SCAN+rVV10_structure_of_the_polar_phase": {"cell_A": [[10.257, 0.0, 0.0], [0.0, 9.759, 0.0], [0.109, -0.14, 10.172]], "fractional_positions": {"Al": "0.0243 0.9891 0.0281; 0.5332 0.4942 0.5188", "Hf": "0.0189 0.0117 0.4932; 0.9830 0.2356 0.2423; 0.9842 0.2354 0.7488; 0.0156 0.5127 0.9982; 0.0125 0.5081 0.5005; 0.9793 0.7396 0.2531; 0.9828 0.7477 0.7534; 0.2355 0.0125 0.2467; 0.2285 0.0129 0.7519; 0.2618 0.2398 0.9957; 0.2698 0.2491 0.4991; 0.2323 0.5103 0.7467; 0.2665 0.7474 0.9946; 0.2649 0.7390 0.4980; 0.5137 0.0107 0.0019; 0.5154 0.0110 0.4965; 0.4852 0.2490 0.2554; 0.4829 0.2395 0.7501; 0.5176 0.5112 0.9947; 0.4828 0.7367 0.2510; 0.7327 0.0121 0.2448; 0.7342 0.0121 0.7509; 0.7689 0.2378 0.9973; 0.7673 0.2410 0.4984; 0.7275 0.5095 0.2528; 0.7356 0.5091 0.7493; 0.7690 0.7478 0.0017; 0.7611 0.7398 0.5004", "Ta": "0.2297 0.5135 0.2453; 0.4830 0.7344 0.7404", "O": "0.1272 0.1389 0.1162; 0.1215 0.1511 0.3690; 0.1315 0.1472 0.6182; 0.1260 0.1579 0.8662; 0.0655 0.4154 0.1836; 0.1861 0.4168 0.4234; 0.0655 0.4118 0.6796; 0.1882 0.4197 0.9335; 0.1340 0.6474 0.1275; 0.1121 0.6434 0.3734; 0.1318 0.6471 0.6243; 0.1189 0.6518 0.8747; 0.0642 0.9107 0.1880; 0.1874 0.9111 0.4273; 0.0671 0.9126 0.6770; 0.1769 0.9206 0.9405; 0.3805 0.1140 0.1269; 0.3704 0.1086 0.3760; 0.3794 0.0985 0.6260; 0.3694 0.1001 0.8763; 0.3084 0.3452 0.1904; 0.4388 0.3542 0.4391; 0.3144 0.3366 0.6839; 0.4329 0.3388 0.9324; 0.3742 0.5979 0.1186; 0.3495 0.6125 0.3582; 0.3933 0.5993 0.6107; 0.3726 0.6054 0.8643; 0.3193 0.8425 0.1720; 0.4331 0.8387 0.4320; 0.3166 0.8273 0.6908; 0.4361 0.8369 0.9209; 0.6308 0.1496 0.1246; 0.6192 0.1494 0.3740; 0.6299 0.1425 0.6248; 0.6149 0.1479 0.8759; 0.5621 0.4150 0.1767; 0.6823 0.4141 0.4394; 0.5658 0.4109 0.6829; 0.6870 0.4147 0.9306; 0.6289 0.6493 0.1228; 0.6076 0.6395 0.3794; 0.6271 0.6421 0.6246; 0.6155 0.6545 0.8683; 0.5617 0.9141 0.1844; 0.6847 0.9129 0.4316; 0.5607 0.9010 0.6828; 0.6842 0.9168 0.9359; 0.8863 0.0926 0.1118; 0.8709 0.1010 0.3678; 0.8803 0.0991 0.6185; 0.8632 0.1113 0.8644; 0.8133 0.3330 0.1855; 0.9358 0.3355 0.4294; 0.8167 0.3378 0.6790; 0.9364 0.3412 0.9321; 0.8792 0.6007 0.1266; 0.8635 0.6015 0.3767; 0.8807 0.6052 0.6266; 0.8687 0.6086 0.8764; 0.8112 0.8342 0.1880; 0.9336 0.8354 0.4364; 0.8110 0.8357 0.6869; 0.9371 0.8505 0.9415"}}, "notes_on_the_results": {"doubts": ["The cell that is listed as tetragonal is so only on average. It has distorted with the cell's own period, and only 29% of the Hf and Zr that could have eight bonds keep them. An undistorted tetragonal phase would lie higher."]}, "run_times": ["one phase's search with PET-MAD, and its r²SCAN+rVV10 relaxations in our DFT code, 10 runs (96 atoms): 192 to 509 s each on 4 vCPUs (AMD EPYC).", "tighter r²SCAN+rVV10 relaxations of the phases in our DFT code, 7 runs (96 atoms): 69 to 432 s each on 8 vCPUs (AMD EPYC 9755, Intel Xeon).", "one phase's r²SCAN+rVV10 relaxations in our DFT code as a clamped film, with starts and steps from PET-MAD, 6 runs (96 atoms): 230 to 904 s each on 8 vCPUs (AMD EPYC 9755, Intel Xeon).", "r²SCAN+rVV10 single points in our DFT code, with a search for lower electronic states and Bader charges (96 atoms): 3,053 s on 8 vCPUs (AMD EPYC 9755).", "the phases, bands and saddle relaxed again in r²SCAN, in our DFT code, with steps from PET-MAD (96 atoms): 2,587 s on 8 vCPUs (AMD EPYC 9755).", "tighter r²SCAN relaxations of the phases in our DFT code (96 atoms): 625 s on 8 vCPUs (AMD EPYC 9755).", "r²SCAN single points in our DFT code, with a search for lower electronic states (96 atoms): 1,404 s on 8 vCPUs (AMD EPYC 9755).", "the phases, bands and saddle relaxed again in PBEsol, in our DFT code, with steps from PET-MAD (96 atoms): 2,414 s on 8 vCPUs (AMD EPYC 9755).", "tighter PBEsol relaxations of the phases in our DFT code (96 atoms): 342 s on 8 vCPUs (AMD EPYC 9755).", "PBEsol single points in our DFT code, with a search for lower electronic states (96 atoms): 357 s on 8 vCPUs (AMD EPYC 9755).", "the phases, bands and saddle relaxed again in LDA, in our DFT code, with steps from PET-MAD (96 atoms): 2,157 s on 8 vCPUs (AMD EPYC 9755).", "tighter LDA relaxations of the phases in our DFT code (96 atoms): 266 s on 8 vCPUs (AMD EPYC 9755).", "LDA single points in our DFT code, with a search for lower electronic states (96 atoms): 249 s on 8 vCPUs (AMD EPYC 9755).", "HSE06 single points in our DFT code, with a search for lower electronic states (96 atoms): 90 s on one H100."]}